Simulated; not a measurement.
{"formula": "AgScTe2", "space_group": "P2/m", "property": "refractive index and optical absorption", "method": {"name": "r²SCAN+rVV10 by independent particles, moved to HSE06's gap, without excitons, local fields, phonons or spin–orbit coupling", "program": "dft", "known_error": "In our tests on 54 crystals with direct gaps over 1.2 eV, it missed the refractive index measured below the gap by 3% on average, while Abbe numbers were about a quarter too high, and absorption near the edge was often only half the measured."}, "notes": ["If p, d or f levels of Te form a band edge, spin–orbit coupling mixes them, which can brighten a weak or forbidden transition, though not one that parity forbids.", "The onsets share the error of HSE06's gap. In our tests on 80 compounds of Cu or Ag, HSE06 missed the measured gap by 0.35 eV on average, and was usually too narrow.", "The remaining notes are on the crystal's structure and ground state.", "r²SCAN+rVV10 puts Cu's and Ag's filled d levels too high, so such a compound's gap is typically 0.6 to 1.1 eV too narrow, and can close.", "With spin–orbit coupling a gap in r²SCAN+rVV10 is usually too narrow, so it needn't be nearer the real one than the gap without."], "caution": "Some of these results are doubtful; see the notes after them.", "structure": {"cell": {"a": 7.315, "b": 4.242, "c": 7.366, "beta": 90.44}, "sites": [["Ag", "2m", 0.3239, 0, 0.5886], ["Sc", "1a", 0, 0, 0], ["Sc", "1e", 0.5, 0.5, 0], ["Te", "2m", 0.33, 0, 0.2175], ["Te", "2n", 0.1565, 0.5, 0.7736]], "relaxed_in": "r²SCAN+rVV10", "starting_structure": "a calculated one from the Alexandria database"}, "values": {"refractive_index_at_long_wavelengths": 3.19, "electronic_permittivity": 10.2, "refractive_index_at_589_nm": 3.85, "refractive_index_at_589_nm_by_polarisation": {"at 3° from c": 3.53, "nearly perpendicular to the bc plane": 3.99, "along b": 4.01}, "birefringence_at_long_wavelengths": 0.041, "birefringence_at_589_nm": 0.48, "abbe_number": null, "onset_of_direct_absorption_at_1_per_μm_eV": 1.65, "onset_above_band_gap_eV": 0.63, "onset_of_direct_absorption_at_10_per_μm_eV": 1.81, "direct_absorption_at_589_nm_per_μm": 22, "efficiency_of_an_ideal_solar_cell_0.5_μm_thick_by_direct_absorption_percent": 16.4}, "ground_state": {"method": "r²SCAN+rVV10", "program": "dft", "energy_above_hull_meV_per_atom": 43, "magnetic_order": "none"}, "notes_on_the_results": {"notes": ["Every transition is moved up by 0.47 eV, which makes the least direct gap 1.40 eV, as in HSE06. The band gap in HSE06 is 1.02 eV, and without phonons nothing is absorbed between the two.", "The transition across r²SCAN+rVV10's least direct gap, at Γ, is weak: its Kane energy 2|p|²/m is 0.01 eV, as a mean over polarisations. The first transition at that point whose mean Kane energy is 1 eV or more lies 0.26 eV higher.", "The polarisations' onsets lie close together: their spread, from where one reaches 1 per μm to where all do, is 0.03 eV.", "Up to 8 eV, the mean ε₂, smoothed by 0.1 eV, has peaks of 10 at 2.5 eV and 13 at 3.7 eV.", "Light of 589 nm lies above the direct gap, so the index there is the real part of a complex one, which we haven't tested and which can change fast with the wavelength. The mean index doesn't rise from 656 nm to 486, where it is 4.14 and 3.52, so it has no Abbe number.", "Sunlight (AM1.5G) offers 47.2 mA/cm² above the band gap of 1.02 eV, of which a film 500 nm thick on a mirror, with no reflection at its front, absorbs 25.1 by direct transitions. With only the radiative loss of a perfect absorber with that gap, a film's efficiency would be 16.4%. With so indirect a gap a real film also absorbs with a phonon's help, as silicon does, and could be far more efficient.", "Spin–orbit coupling, which is left out, narrows the least direct gap by 0.29 eV, and may move the onsets by as much.", "The remaining notes are on the crystal's structure and ground state.", "Another structure of this formula, one built by analogy with a form of AgScSe₂, in space group P-3m1, lies 39 meV per atom below the crystal."]}, "run_times": {"this_property": ["HSE06 single point with band energies (8 atoms, 72 k-points, bands at 3 k-points): 19 s on 16 vCPUs (AMD EPYC).", "HSE06 single point (8 atoms, 72 k-points): 16 s on 16 vCPUs (AMD EPYC).", "r²SCAN+rVV10 single point with independent-particle optics (8 atoms, 150 k-points, 75-point k-mesh for the optics, 113 bands, k·p interpolation between the k-points): 64 s on 4 vCPUs (Intel Xeon).", "r²SCAN+rVV10 single point with independent-particle optics (8 atoms, 150 k-points, 1 k-point for the optics, 24 empty bands): 32 s on 4 vCPUs (AMD EPYC).", "Together these used 16 vCPU-minutes."]}}